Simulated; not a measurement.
{"formula": "AgScP2S6", "space_group": "P-31c", "property": "thermal expansion", "method": {"name": "the quasi-harmonic approximation to first order (Grüneisen's relation), by finite displacements in r²SCAN+rVV10", "program": "The DFT code for the forces and stresses, with our own scripts for the phonons and their sums", "known_error": "In our test of r²SCAN+rVV10 on four simple layered crystals, none of them a halide, a metal or a magnet, the mean coefficient was up to 15% from the measured one, and an axis's up to a third."}, "notes": ["The phonons are frozen waves at the 4 distinct wavevectors of a superlattice 17.9 Å across, in supercells of up to 120 atoms, with the crystal pulled and pushed by up to 0.8%. The modes that bend and part the layers lie in a small part of the zone, so our own scripts interpolate the force constants to a dense mesh, leaving out the long-range field of any polar mode.", "The modes and the stiffness are kept as at 0 K, so above 300 K a real crystal's coefficient usually rises further than these do.", "The listed modes are at the volume of 0 K, and their Grüneisen parameters are for pressure from all sides. A single mode's is less sure than a group's, above all at a low frequency.", "Left out are defects, melting and other changes of phase, and any anharmonicity beyond the modes' shift with strain.", "A mean coefficient is over the directions, and at one temperature unless a range is named. The bulk moduli are Reuss's bound. Those at 0 and 300 K are the static lattice's at those temperatures' volumes, so they have only the softening that comes from swelling. The modes are grouped by frequency, and their Grüneisen parameters are weighted by heat capacity. Those, the thermal pressures and any compliances are at the volume of 0 K with zero-point motion, and the mean coefficient is the thermal pressure over three times the modulus there.", "Wavevectors q are in the reciprocal axes of the conventional cell.", "The remaining notes are on the crystal's structure and ground state.", "r²SCAN+rVV10 puts Cu's and Ag's filled d levels too high, so such a compound's gap is typically 0.6 to 1.1 eV too narrow, and can close."], "caution": "Some of these results are doubtful; see the notes after them.", "values": {"mean_linear_expansion_at_300_K_1e-6_per_K": 16.5, "expansion_by_axis_at_300_K_1e-6_per_K": {"a": 13.3, "b": 13.3, "c": 23}, "thermal_pressure_by_axis_at_300_K_MPa_per_K": {"a": 1.9, "b": 1.9, "c": 0.91}, "compliances_at_0_K_per_TPa": {"S11 + S12": 8.1, "S13": -2.47, "S33": 35.6}, "mean_linear_expansion_by_temperature_1e-6_per_K": {"100 K": 12.7, "200 K": 15.6, "300 K": 16.5, "400 K": 16.9, "500 K": 17.2, "700 K": 17.3, "1000 K": null, "1300 K": null}, "mean_linear_expansion_from_300_to_1000_K_1e-6_per_K": null, "fully_quasi_harmonic_expansion_at_300_K_1e-6_per_K": null, "mean_gruneisen_parameter_at_300_K": 0.71, "mean_frequency_by_third_of_the_modes_cm-1": {"lowest": 89, "middle": 217, "highest": 460}, "gruneisen_parameter_by_third_of_the_modes": {"lowest": 1.3, "middle": 0.4, "highest": 0.2}, "part_of_mean_expansion_by_third_of_the_modes_1e-6_per_K": {"lowest": 11.7, "middle": 3.3, "highest": 1.5}, "thermal_pressure_at_300_K_MPa_per_K": 1.2, "zero_point_swelling_percent_of_volume": 0.53, "volume_at_300_K_Å3_per_atom": 21.6, "density_at_300_K_g_per_cm3": 3.13, "static_bulk_modulus_GPa": 25, "bulk_modulus_at_0_K_GPa": 24, "bulk_modulus_at_300_K_GPa": 21, "heat_capacity_at_constant_pressure_at_300_K_J_per_K_mol_atoms": 21.6, "specific_heat_at_300_K_J_per_g_K": 0.53, "calculated_wavevectors": [{"at": "Γ", "modes_as_cm-1_and_gruneisen_parameter": [[27, 5.6], [27, 5.6], [28, 2.0], [31, 1.3], [49, 1.2], [49, 1.2], [53, 2.3], [53, 2.3], [60, 6.6], [119, 1.0], [119, 1.0], [121, 1.2], [121, 1.2], [131, 0.9], [136, 1.3], [175, 0.81], [177, 0.93], [179, -0.03], [179, -0.03], [183, 0.24], [183, 0.24], [186, 0.6], [186, 0.6], [189, 0.84], [189, 0.84], [198, 0.23], [200, 0.4], [230, 0.14], [230, 0.14], [232, 0.32], [232, 0.32], [247, 0.24], [255, 0.67], [258, 0.2], [258, 0.2], [261, 0.4], [261, 0.4], [284, 0.36], [284, 0.36], [287, 0.5], [287, 0.5], [353, 0.21], [362, 0.3], [382, 0.17], [383, 0.21], [445, 0.2], [448, 0.17], [559, 0.18], [559, 0.18], [560, 0.18], [560, 0.18], [565, 0.2], [565, 0.2], [565, 0.19], [565, 0.19], [566, 0.09], [567, 0.1]]}, {"at": "M", "modes_as_cm-1_and_gruneisen_parameter": [[26, 1.5], [27, 2.0], [39, 1.0], [40, 1.1], [44, 0.8], [44, 0.8], [70, 2.1], [72, 0.8], [77, 2.8], [78, 1.4], [104, 1.1], [111, 1.7], [119, 0.8], [119, 0.8], [141, 0.5], [141, 0.5], [144, 0.3], [149, 0.8], [153, 0.8], [156, 0.9], [157, 0.7], [157, 0.8], [174, 0.46], [175, 0.47], [185, 0.51], [186, 0.57], [195, 0.49], [199, 0.74], [203, 0.32], [205, 0.5], [227, 0.24], [227, 0.24], [228, 0.27], [228, 0.38], [247, 0.3], [248, 0.37], [271, 0.28], [271, 0.21], [273, 0.3], [274, 0.33], [291, 0.33], [293, 0.4], [296, 0.51], [296, 0.48], [317, 0.21], [319, 0.29], [377, 0.19], [378, 0.18], [447, 0.2], [447, 0.19], [562, 0.17], [565, 0.09], [566, 0.08], [567, 0.18], [570, 0.17], [573, 0.18], [575, 0.19], [576, 0.19], [594, 0.15], [602, 0.18]]}, {"at": "q = (1/6, 1/6, 1/3)", "modes_as_cm-1_and_gruneisen_parameter": [[22, 2.5], [25, 2.6], [36, 0.7], [37, 1.3], [43, 0.9], [44, 0.8], [54, 2.2], [63, 3.4], [68, 0.8], [74, 1.6], [95, 0.9], [97, 1.2], [112, 1.1], [116, 1.3], [134, 0.9], [134, 0.9], [142, 0.8], [144, 1.0], [154, 0.6], [155, 0.8], [167, 0.6], [169, 0.8], [178, 0.3], [179, 0.43], [187, 0.36], [187, 0.42], [197, 0.45], [197, 0.54], [204, 0.48], [204, 0.46], [226, 0.19], [227, 0.25], [230, 0.33], [230, 0.32], [250, 0.28], [252, 0.4], [261, 0.25], [264, 0.35], [270, 0.24], [272, 0.33], [287, 0.37], [289, 0.48], [295, 0.33], [301, 0.45], [333, 0.25], [337, 0.3], [379, 0.18], [379, 0.19], [446, 0.2], [447, 0.19], [563, 0.17], [563, 0.16], [564, 0.15], [564, 0.15], [566, 0.13], [567, 0.14], [574, 0.18], [574, 0.18], [590, 0.15], [597, 0.17]]}, {"at": "q = (2/3, −1/3, 1/3)", "modes_as_cm-1_and_gruneisen_parameter": [[28, 2.0], [28, 2.0], [39, 1.0], [39, 1.0], [44, 0.8], [44, 0.8], [74, 1.2], [83, 2.3], [94, 1.8], [94, 1.8], [107, 0.6], [107, 0.6], [116, 0.7], [118, 0.9], [122, 0.5], [122, 0.5], [148, 0.7], [148, 0.7], [157, 0.9], [157, 0.9], [166, 0.6], [166, 0.6], [172, 0.73], [172, 0.73], [183, 0.43], [183, 0.43], [197, 0.29], [198, 0.6], [198, 0.6], [199, 0.45], [226, 0.12], [228, 0.37], [228, 0.37], [232, 0.38], [255, 0.26], [255, 0.26], [269, 0.37], [269, 0.37], [273, 0.18], [277, 0.34], [290, 0.39], [290, 0.39], [296, 0.44], [300, 0.55], [314, 0.22], [314, 0.22], [377, 0.18], [377, 0.18], [447, 0.19], [447, 0.19], [564, 0.17], [566, 0.09], [566, 0.09], [566, 0.18], [566, 0.18], [567, 0.17], [588, 0.18], [588, 0.18], [596, 0.17], [597, 0.16]]}]}, "measured": ["Measured: volume 21.28 Å³/atom (diffraction)."], "structure": {"cell": {"a": 6.163, "c": 12.914}, "sites": [["Ag", "2c", "1/3", "2/3", 0.25], ["Sc", "2a", 0, 0, 0.25], ["P", "4f", "1/3", "2/3", 0.6644], ["S", "12i", 0.0303, 0.3383, 0.6209]], "relaxed_in": "r²SCAN+rVV10", "starting_structure": "a measured one from the Crystallography Open Database"}, "ground_state": {"method": "r²SCAN+rVV10", "program": "dft", "energy_above_hull_meV_per_atom": 0, "magnetic_order": "none"}, "notes_on_the_results": {"notes": ["As a check, a set that samples the zone more coarsely (the 2 distinct wavevectors of a superlattice 12.3 Å across, in supercells of up to 40 atoms) gives a mean coefficient of 16.8 × 10⁻⁶/K and a mean Grüneisen parameter of 0.72, both at 300 K. Along an axis the two sets' coefficients differ by up to 1.3 × 10⁻⁶/K.", "By 1000 K its length along an axis has changed by over 1.7%, beyond which this first-order theory isn't trusted. At face value, and if the crystal stays solid, its mean coefficients in 10⁻⁶/K are 17.5 at 1000 K, 17.5 at 1300 K and an average of 17.2 from 300 to 1000 K, none of which is counted as a result.", "The full quasi-harmonic approximation, which lets the crystal soften as it swells, gives 19.3 × 10⁻⁶/K, which differs by over 15%, and so isn't counted as a result. In our test on alkali halides it was 30 to 60% above measurement in PBEsol, and 10 to 25% in r²SCAN, while the first-order value was within 10% in both. Here the full approximation takes each frequency as a straight line in the strain. In our test on seven cubic crystals, a fifth to a third of its rise over the first-order value came from that simplification.", "In the coarser set of wavevectors, the Grüneisen parameters of the groups of modes differ by up to 0.03, and their mean frequencies by up to 1%.", "No mode at these wavevectors has a negative Grüneisen parameter.", "In DFT the crystal has no imaginary mode at the wavevectors that were calculated for these numbers, at the volume that it has at rest. It is stable throughout the zone in the learned potentials PET-OMAD, PET-MAD and PET-OMat, on structures that the potentials relaxed and DFT didn't.", "A separate calculation of its harmonic spectrum, by frozen waves, found no imaginary mode at its own wavevectors."]}, "run_times": {"this_property": ["The learned potential PET-OMAD, relaxation, and quasi-harmonic phonons in supercells (20-atom unit cell): 3.0 min on 4 vCPUs (AMD EPYC).", "The learned potential PET-MAD, relaxation, and quasi-harmonic phonons in supercells (20-atom unit cell): 3.4 min on 4 vCPUs (AMD EPYC).", "The learned potential PET-OMat, relaxation, and quasi-harmonic phonons in supercells (20-atom unit cell): 3.4 min on 4 vCPUs (AMD EPYC).", "r²SCAN+rVV10 single point, 18 runs (20 atoms, 75 k-points): from 18 s (530 eV cutoff) to 35 s on 4 vCPUs (Intel Xeon), summing to 8.3 min.", "r²SCAN+rVV10 single point, 276 runs: from 11 s (20 atoms, 60 k-points, 530 eV cutoff) to 5.3 min (120 atoms, 12 k-points) on 16 vCPUs, summing to 6.5 h.", "Together these used 105 vCPU-hours."]}}